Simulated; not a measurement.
{"formula": "Y4IrTe2S", "space_group": "P2/m", "property": "optical response and colour of a metal", "method": {"name": "r²SCAN+rVV10", "program": "dft", "known_error": "In our tests on 21 metals, its reflectance near 633 nm missed the measured one by 4 percentage points in the median, but by 19 to 28 in copper, TiN and AuAl₂, and in an earlier test by 38 in VN."}, "notes": ["The spectrum is that of independent particles, without local fields or spin–orbit coupling. The free electrons' damping isn't calculated, but taken as 0.1 eV. The transitions between bands are smeared by 0.1 eV, and their lifetimes, which would smooth peaks and dips, are left out.", "A reflectance is a flat surface's at normal incidence, and the colour is that of its mirror reflection in daylight. They and ε are means over polarisations. The film is free-standing and has that mean ε, and the sunlight is AM1.5G. The sphere is far smaller than the wavelength, and a value for a range is a mean over photon energy.", "The lowest plasmon is taken as the first energy at which ε₁ rises through zero with an ε₂ under 2, or under 5 if that zero is sharp. The strongest peak of energy loss can lie far higher. Over 8 eV ε₁ often grazes zero, so the plasmon can be many eV wide, and another zero could have counted. Its energy hasn't been tested against measurement."], "structure": {"cell": {"a": 7.254, "b": 4.084, "c": 7.419, "beta": 108.7}, "sites": [["Y", "2m", 0.2554, 0, 0.7871], ["Y", "2n", 0.224, 0.5, 0.2052], ["Ir", "1a", 0, 0, 0], ["Te", "1f", 0, 0.5, 0.5], ["Te", "1g", 0.5, 0, 0.5], ["S", "1e", 0.5, 0.5, 0]], "relaxed_in": "r²SCAN+rVV10", "starting_structure": "a calculated one from the Alexandria database"}, "values": {"unscreened_plasma_energy_of_free_electrons_eV": 2.82, "least_unscreened_plasma_energy_over_polarisations_eV": 2.52, "polarisation_of_plasmon_and_onset": "in the direction in which the crystal conducts best", "lowest_plasmon_eV": 15.42, "interband_onset_eV": null, "reflectance_percent": {"450 nm": 35, "550 nm": 31, "633 nm": 26, "650 nm": 25}, "permittivity_at_633_nm": {"ε1": 7.8, "ε2": 4.0}, "interband_ε2": {"0.5 eV": 33, "0.75 eV": 22, "1 eV": 7.6, "1.25 eV": 4.1, "1.5 eV": 3.2, "2 eV": 4.1, "3 eV": 9.9, "5 eV": 11}, "colour_CIELAB": {"L*": 62, "a*": -4, "b*": -6, "C*": 7}, "sunlight_absorbed_by_an_opaque_piece_percent": 62, "daylight_through_a_10_nm_film_percent": 51, "width_of_hyperbolic_range_eV": 0.0, "absorption_of_a_small_sphere_in_water_um2_per_um3": {"400 to 700 nm": 9.8, "700 to 1350 nm": 13}, "mean_interband_ε2_from_800_to_2500_nm": 13}, "ground_state": {"method": "r²SCAN+rVV10", "program": "dft", "energy_above_hull_meV_per_atom": 37, "magnetic_order": "none"}, "notes_on_the_results": {"notes": ["The free electrons' plasma energy is 2.82 eV (3.0 along b, 2.9 at 34° from c and 2.5 at 16° from a). The plasmon is given for light polarised in the direction in which the crystal conducts best. That polarisation's ε₁ first rises through zero at 1.45 eV, but with an ε₂ of 5.5 that is too damped to count as a plasmon. The lowest zero that is sharp, or has little loss, is the plasmon at 15.42 eV.", "Up to 8 eV, the mean ε₂ of the transitions between bands has a local peak of 11 at 4.9 eV. For light polarised in the direction in which the crystal conducts best, the ε₂ of the transitions between bands is already over 1 at 0.3 eV, the lowest energy that is looked at, so no onset is given. A clear window, in which it stays under 1 just above the plasmon, is looked for only where the plasmon lies under 5 eV.", "At 633 nm, depending on the polarisation, the reflectance runs from 24 to 30%, a contrast of 6 points.", "Between 0.5 and 5 eV, a small sphere of it in water absorbs with its most prominent peak at 1.18 eV, where its cross-section for each volume is 23 μm² per μm³ and ε is −3.8 + 3.9i for the polarisation that absorbs most. By 5 eV that cross-section has risen further, to 39. The sphere's plasmon needs ε₁ near −3.5 and a small ε₂.", "From 5.24 eV to 5.68 eV, ε₁ is negative for one polarisation and positive for another, and that is the widest of several such stretches. But to count as hyperbolic it has to be larger in size than ε₂ in both, and no such range is 0.05 eV wide. Within that stretch it comes nearest at 5.51 eV, where ε is −0.97 + 9.3i at 24° from c and 1.1 + 10i at 43° from a."]}, "run_times": {"this_property": ["r²SCAN+rVV10 single point with independent-particle optics (8 atoms, 288 k-points, 144-point k-mesh for the optics, 134 bands, k·p interpolation between the k-points): 37 s on 16 vCPUs (AMD EPYC)."]}}